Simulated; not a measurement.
{"formula": "Cu0.625Ag0.375AlSe2", "space_group": "I-42d", "property": "random alloy", "of": {"alloy": "Cu1-xAgxAlSe2", "x": 0.375}, "method": {"name": "r²SCAN on a special quasirandom cell of 96 atoms, at 0 K and without the entropy of mixing; the gap is HSE06's without spin–orbit coupling, self-consistent on one k-point, plus what a dense mesh adds in the end members, and with degenerate band edges averaged", "program": "The DFT code, and icet 4.0 for the arrangement", "known_error": "In our tests on 14 alloys of tetrahedral semiconductors, the gap (with spin–orbit coupling, where that was calculated) was on average 0.2 eV narrower than the measured one (mostly at low temperature); outside the nitrides the bowing was on average 0.1 eV off, and usually too small; and six alloys' interaction parameters lay on average 0.03 eV from those fitted to phase diagrams, usually above."}, "notes": ["The gap with spin–orbit coupling is HSE06's, less the 0.02 eV that the coupling takes from the end members' gaps in r²SCAN, in proportion.", "The distances are means over each shared site's 4 nearest atoms.", "The formation energy is relative to fcc Ag, fcc Cu, fcc Al and trigonal Se."], "structure": {"cell": {"a": 5.726, "c": 11.073}, "sites": [[{"Cu": 0.625, "Ag": 0.375}, "4a", 0, 0, 0], ["Al", "4b", 0, 0, 0.5], ["Se", "8d", 0.2657, 0.25, 0.125]], "relaxed_in": "r²SCAN", "starting_structure": "one between the relaxed CuAlSe2 and AgAlSe2, both begun in the structure of CuAlSe2, which is a measured one from the Crystallography Open Database"}, "values": {"band_gap_eV": 2.21, "band_gap_with_spin_orbit_eV": 2.19, "gap_type": "direct", "valence_top_at": "Γ", "conduction_bottom_at": "Γ", "bowing_at_this_x_eV": 0.34, "end_members_gaps_in_this_structure_eV": {"CuAlSe2": 2.28, "AgAlSe2": 2.31}, "mixing_energy_meV_per_atom": 8.8, "interaction_parameter_eV_per_shared_site": 0.151, "formation_energy_eV_per_atom": -0.74, "density_g_per_cm3": 4.85, "volume_Å3_per_atom": 22.69, "volume_above_vegards_law_percent": -0.1, "mean_nearest_neighbour_distances_Å": {"Cu–Se": 2.44, "Ag–Se": 2.63}}, "ground_state": {"method": "r²SCAN", "program": "dft", "energy_above_hull_meV_per_atom": 9}, "notes_on_the_results": {"notes": ["The structure is the supercell's average, in CuAlSe2's symmetry, and the atoms lie up to 0.24 Å from its sites. A learned potential took the relaxation's first steps, and DFT finished it."]}, "run_times": {"this_property": ["r²SCAN single point, 2 runs (8 atoms): 6 s (245 k-points) and 9 s (75 k-points, spin-polarised) on 4 vCPUs.", "r²SCAN relaxation (8 atoms, 75 k-points, 4 steps): 11 s on 4 vCPUs (Intel Xeon Platinum 8488C).", "r²SCAN single point with band energies, 2 runs (8 atoms, 75 k-points): 7 s (bands at 38 k-points) and 8 s (bands at 11 k-points) on 4 vCPUs.", "The learned potential PET-MAD, first guess at the structure, which DFT may not use (8 atoms): 11 s on 4 vCPUs (AMD EPYC).", "r²SCAN single point, 5 runs (8 atoms): from 13 s (75 k-points, spin-polarised) to 15 s (96 k-points) on 4 vCPUs (AMD EPYC), summing to 69 s.", "r²SCAN relaxation, 2 runs (8 atoms): 11 s (32 k-points, 5 steps) and 13 s (75 k-points, 4 steps) on 4 vCPUs (AMD EPYC).", "r²SCAN relaxation (96 atoms, 2×2×2 k-mesh, 4 steps): 1.9 min on 16 vCPUs (AMD EPYC).", "r²SCAN single point with band energies, 4 runs (8 atoms): from 9 s (75 k-points, bands at 3 k-points) to 16 s (75 k-points, bands at 49 k-points) on 4 vCPUs (AMD EPYC), summing to 43 s.", "r²SCAN single point with band energies (96 atoms, 1 k-point, bands at 1 k-point): 28 s on 16 vCPUs (AMD EPYC).", "The learned potential PET-MAD, relaxations of the shaken end members, with the choice of their supercell (96 atoms): 63 s on 4 vCPUs (AMD EPYC).", "HSE06 single point with band energies, 4 runs (8 atoms, bands at 4 k-points): from 19 s (12 k-points) to 30 s (5×5×5 k-mesh) on 16 vCPUs (AMD EPYC), summing to 95 s.", "icet and the learned potential PET-MAD, search for a special quasirandom structure, and its relaxation to start DFT from (96 atoms): 67 s on 4 vCPUs (AMD EPYC).", "r²SCAN+SOC single point with band energies, 2 runs (8 atoms, 12 k-points, bands at 4 k-points): 22 to 23 s each on 4 vCPUs (AMD EPYC).", "HSE06 single point with unfolded bands (96 atoms, 1 k-point, bands at 1 k-point): 20 min on 32 vCPUs (AMD EPYC).", "Together these used 12 vCPU-hours.", "Its runs, timed or not, include those on its pure end members."]}}